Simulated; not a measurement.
{"material": "Ca₂In on AlGaN₂(10-10)", "family": "contacts to nitride semiconductors", "design": {"semiconductor": "AlGaN2", "face": "(10-10)", "contact": "Ca2In"}, "name": "Ca₂In on AlGaN₂(10-10)", "semiconductor": "AlGaN2", "semiconductor_face": "(10-10)", "contact": "Ca2In", "contact_structure": "relaxed from COD 7222694", "contact_space_group": "Pnma", "spin": "none, so any magnetic order is left out", "terminating_element": null, "segregated_element": null, "method": "Periodic cells of alternating semiconductor and contact, each with two interfaces and its own orientation of the contact, which takes the strain. The learned potential PET-MAD chose each cell's endings and arrangement. Our DFT code then relaxed all but the semiconductor's middle in r²SCAN (PAW, 480 eV). A barrier joins r²SCAN's Fermi level to the bulk's HSE06 band edges through the electrostatic potential in that middle, with spin–orbit coupling in the valence edge. It is the named face's, and the interface energy is the mean of that face's and the opposite one's. The interface energy is against the bulk semiconductor and the strained contact, whose strain energy is the learned potential's, at the chemical potentials given, which are in the middle of any range that is left free, and against the pure element for any added atoms. That with no reservoir has each cell at the potentials that favour it least, of those that the two crystals allow with the difference between the two mixed elements held as given. A relaxation has settled once its forces are under 0.12 eV/Å and the next step promises under 0.03 eV, or once they are under 0.35 eV/Å and two steps have gained under 0.03 eV.", "check_against_measurements": {"summary": "This method failed its comparison with measurements on such contacts. Against published electron barriers of 13 contacts on GaN and AlN, it was 1.16 eV off (root mean square), though studies of n-type and p-type layers differ by more than that among themselves. Within one study, the difference between two contacts was 1.00 eV off, which is worse than the 0.42 eV of predicting none. AlGaN₂, BN, most compounds and interface energies are unchecked. That comparison came before the search was made to favour stoichiometric faces, and a rerun of most of its cases was still worse than predicting none. The calculated gaps of GaN and AlN are 3.15 and 5.61 eV, against a measured 3.43 (Liu et al., MRS Proceedings) and 6.02 (Physical Review B 82, 075208, 2010). So these values are this method's, and aren't known to be a real contact's.", "properties": {}}, "notes": ["this face is nonpolar, but the ordered crystal's two sides differ, so the barrier is one side's, and is rough, as the potential's slope in the semiconductor's middle is followed in a straight line to the face", "every interface is clean and at 0 K; the search lets the outer 3 to 4 Å of each crystal mix, which for a reactive metal can take up most or all of the contact, as that may be only 11 Å thick", "the search is short and can miss the lowest arrangement, and the barriers have no image lowering or band bending", "the k-mesh is shifted to leave out the zone's centre, so states at a band's very edge aren't sampled; a negative barrier means that the Fermi level lies in the band, and its size is rough", "VASP supplied the band edges' small steps from the k-mesh to the true extrema, and the spin–orbit shift", "the two mixed elements' chemical potentials differ as the energies of formation of AlN and GaN do, or as nearly as the contact allows", "in choosing the cells, any more or less N than a stoichiometric face has was priced at whichever end of the semiconductor's range of chemical potentials favours it least", "AlGaN₂ is an ordered crystal, which stands for the alloy with equal parts"], "caution": "Some of these results are doubtful; see the notes after them.", "electron_barrier_eV": 2.37, "hole_barrier_eV": 1.81, "hse06_band_gap_eV": 4.18, "interface_energy_J_per_m2": 0.54, "interface_energy_with_no_reservoir_J_per_m2": 0.74, "values_are": "means over the cells", "cells_without_a_result": 0, "barrier_standard_error_eV": 0.19, "barrier_standard_error_is": "from the 0.27 eV by which such a contact's cells usually scatter", "chemical_potentials_against_the_elements_eV": {"Al": -2.6, "Ga": -0.65, "N": -0.65, "Ca": -0.35, "In": -0.7}, "cells": [{"contact_face": "(100)", "contact_strains_percent": [-4.9, -5.1], "area_angstrom2": 48.1, "formula": "Al26Ca18Ga27In8N54", "electron_barrier_eV": 2.4, "hole_barrier_eV": 1.79, "interface_energy_J_per_m2": 0.41, "rough_electron_barrier_at_the_opposite_face_eV": 2.02, "k_mesh": [6, 4, 1], "largest_force_eV_per_angstrom": 0.074, "relaxation_settled": true, "thickest_mixed_layer_angstrom": 2.4, "contact_atoms": 26, "contact_atoms_over_3.6_angstrom_from_the_semiconductors": 14, "structure_from_the_learned_potential": {"lattice_angstrom": [[0.0, 5.098, 0.0], [-9.436, 0.0, 0.0], [-1.246, 0.068, 41.1]], "species": ["In", "In", "Ga", "Ca", "Ca", "Ca", "Ca", "N", "N", "N", "Al", "Al", "Ga", "N", "Ga", "Ga", "N", "N", "N", "Al", "N", "N", "Al", "Al", "N", "N", "N", "Ga", "Ga", "Ga", "Al", "N", "Al", "N", "Al", "N", "Ga", "N", "Ga", "N", "Ga", "N", "Al", "N", "Al", "N", "Al", "N", "Ga", "N", "Ga", "N", "Ga", "N", "Al", "N", "Al", "N", "Al", "N", "Ga", "N", "Ga", "N", "Ga", "N", "Al", "N", "Al", "N", "Al", "N", "Ga", "N", "Ga", "N", "Ga", "N", "Al", "N", "Al", "N", "Al", "N", "Ga", "N", "Ga", "N", "Ga", "N", "Al", "Al", "Al", "N", "N", "N", "N", "Ga", "N", "N", "Ga", "Ga", "Al", "Al", "N", "N", "N", "Al", "N", "Ga", "Ga", "N", "N", "Ca", "Ca", "Ca", "In", "In", "Ca", "Ca", "Ca", "Ca", "In", "In", "Ca", "Ca", "Ca", "Ca", "In", "In", "Ca", "Ca", "Ca"], "cartesian_positions_angstrom": [[-5.536, 0.209, -15.201], [-0.312, 0.298, -14.473], [-3.026, 0.286, -14.25], [-7.88, 2.812, -13.489], [-1.591, 2.818, -13.218], [-4.603, 2.776, -13.236], [-6.294, 0.182, -11.745], [-6.304, 2.817, -11.694], [-0.015, 3.177, -11.487], [-3.128, 3.177, -11.423], [-0.035, 5.042, -11.274], [-3.114, 5.055, -11.287], [-7.877, 2.518, -10.49], [-1.575, 0.578, -10.441], [-4.721, 2.514, -10.43], [-1.564, 2.531, -10.408], [-8.029, 0.606, -10.387], [-4.561, 0.604, -10.378], [-7.856, 3.208, -8.681], [-7.877, 5.107, -8.631], [-4.731, 3.214, -8.651], [-1.568, 3.209, -8.629], [-4.705, 5.11, -8.62], [-1.572, 5.107, -8.59], [-6.294, 0.582, -7.729], [-3.139, 0.581, -7.695], [-0.005, 0.579, -7.697], [-6.3, 2.544, -7.728], [-9.417, 2.538, -7.721], [-3.156, 2.54, -7.716], [-6.291, 0.011, -5.902], [-6.292, 3.212, -5.917], [-3.144, 0.009, -5.885], [-3.147, 3.212, -5.91], [-9.436, 0.008, -5.887], [-9.434, 3.211, -5.913], [-7.864, 2.55, -4.994], [-7.864, 0.584, -4.994], [-4.718, 2.55, -4.994], [-4.718, 0.584, -4.994], [-1.573, 2.55, -4.994], [-1.573, 0.584, -4.994], [-4.718, 0.012, -3.178], [-4.718, 3.217, -3.178], [-1.573, 0.012, -3.178], [-1.573, 3.217, -3.178], [-7.864, 0.012, -3.178], [-7.864, 3.217, -3.178], [-6.291, 2.55, -2.27], [-6.291, 0.584, -2.27], [-3.145, 2.55, -2.27], [-3.145, 0.584, -2.27], [-9.436, 2.55, -2.27], [-9.436, 0.584, -2.27], [-3.145, 0.012, -0.454], [-3.145, 3.217, -0.454], [-9.436, 0.012, -0.454], [-9.436, 3.217, -0.454], [-6.291, 0.012, -0.454], [-6.291, 3.217, -0.454], [-4.718, 2.55, 0.454], [-4.718, 0.584, 0.454], [-1.573, 2.55, 0.454], [-1.573, 0.584, 0.454], [-7.864, 2.55, 0.454], [-7.864, 0.584, 0.454], [-1.573, 0.012, 2.27], [-1.573, 3.217, 2.27], [-7.864, 0.012, 2.27], [-7.864, 3.217, 2.27], [-4.718, 0.012, 2.27], [-4.718, 3.217, 2.27], [-3.145, 2.55, 3.178], [-3.145, 0.584, 3.178], [-9.436, 2.55, 3.178], [-9.436, 0.584, 3.178], [-6.291, 2.55, 3.178], [-6.291, 0.584, 3.178], [-9.436, 0.012, 4.994], [-9.436, 3.217, 4.994], [-6.291, 0.012, 4.994], [-6.291, 3.217, 4.994], [-3.145, 0.012, 4.994], [-3.145, 3.217, 4.994], [-1.576, 2.553, 5.896], [-1.58, 0.589, 5.901], [-7.861, 2.551, 5.893], [-7.858, 0.589, 5.889], [-4.716, 2.554, 5.911], [-4.719, 0.588, 5.908], [-7.839, 5.108, 7.69], [-1.61, 5.117, 7.718], [-4.708, 5.113, 7.727], [-1.584, 3.222, 7.711], [-7.853, 3.215, 7.714], [-4.713, 3.217, 7.736], [-9.425, 0.6, 8.549], [-9.445, 2.561, 8.575], [-6.283, 0.587, 8.636], [-3.172, 0.593, 8.665], [-6.275, 2.55, 8.644], [-3.145, 2.554, 8.673], [-9.438, 5.112, 10.304], [-6.26, 5.074, 10.428], [-3.038, 3.25, 10.435], [-6.357, 3.211, 10.45], [-9.43, 3.232, 10.459], [-3.166, 5.112, 10.539], [-1.52, 0.607, 11.238], [-1.565, 2.517, 11.329], [-7.874, 2.474, 11.205], [-7.902, 0.559, 11.354], [-4.781, 0.334, 11.622], [-4.619, 2.754, 11.877], [-0.27, 0.22, 13.052], [-6.492, 0.281, 13.231], [-8.03, 2.811, 14.675], [-1.525, 2.801, 14.457], [-3.365, 0.258, 14.853], [-9.2, 0.27, 16.532], [-5.748, 2.806, 16.892], [-2.155, 2.807, 17.615], [-8.572, 2.817, 18.573], [-3.916, 0.259, 18.216], [-6.806, 0.264, 19.456], [-1.22, 0.256, 20.306], [-4.378, 2.806, 20.773], [-8.089, 2.815, 21.677], [-1.669, 2.806, 22.584], [-6.265, 0.268, 22.602], [-3.221, 0.26, 23.834], [-9.235, 0.263, 24.026], [-5.478, 2.819, 24.444]]}, "structure_relaxed_in_r2scan": {"lattice_angstrom": [[0.0, 5.098, 0.0], [-9.436, 0.0, 0.0], [-1.264, 0.374, 40.824]], "species": ["In", "In", "Ga", "Ca", "Ca", "Ca", "Ca", "N", "N", "N", "Al", "Al", "Ga", "N", "Ga", "Ga", "N", "N", "N", "Al", "N", "N", "Al", "Al", "N", "N", "N", "Ga", "Ga", "Ga", "Al", "N", "Al", "N", "Al", "N", "Ga", "N", "Ga", "N", "Ga", "N", "Al", "N", "Al", "N", "Al", "N", "Ga", "N", "Ga", "N", "Ga", "N", "Al", "N", "Al", "N", "Al", "N", "Ga", "N", "Ga", "N", "Ga", "N", "Al", "N", "Al", "N", "Al", "N", "Ga", "N", "Ga", "N", "Ga", "N", "Al", "N", "Al", "N", "Al", "N", "Ga", "N", "Ga", "N", "Ga", "N", "Al", "Al", "Al", "N", "N", "N", "N", "Ga", "N", "N", "Ga", "Ga", "Al", "Al", "N", "N", "N", "Al", "N", "Ga", "Ga", "N", "N", "Ca", "Ca", "Ca", "In", "In", "Ca", "Ca", "Ca", "Ca", "In", "In", "Ca", "Ca", "Ca", "Ca", "In", "In", "Ca", "Ca", "Ca"], "cartesian_positions_angstrom": [[-5.534, 0.048, -15.141], [-0.246, 0.306, -14.446], [-3.047, 0.292, -14.148], [-7.824, 2.82, -13.55], [-1.575, 2.827, -13.246], [-4.588, 2.744, -13.212], [-6.298, 0.194, -11.748], [-6.302, 2.822, -11.68], [-0.016, 3.218, -11.501], [-3.126, 3.191, -11.414], [-0.037, 5.079, -11.279], [-3.121, 5.081, -11.322], [-7.881, 2.541, -10.505], [-1.578, 0.597, -10.438], [-4.716, 2.523, -10.426], [-1.566, 2.553, -10.419], [-8.03, 0.625, -10.378], [-4.565, 0.608, -10.37], [-7.857, 3.222, -8.675], [-7.878, 5.119, -8.633], [-4.73, 3.221, -8.636], [-1.567, 3.22, -8.626], [-4.707, 5.116, -8.624], [-1.574, 5.118, -8.603], [-6.295, 0.59, -7.723], [-3.138, 0.588, -7.69], [-0.008, 0.589, -7.693], [-6.303, 2.55, -7.732], [-9.419, 2.547, -7.728], [-3.152, 2.545, -7.72], [-6.292, 0.012, -5.908], [-6.293, 3.213, -5.911], [-3.144, 0.01, -5.891], [-3.146, 3.213, -5.906], [-9.437, 0.01, -5.894], [-9.433, 3.212, -5.909], [-7.864, 2.55, -4.994], [-7.864, 0.584, -4.994], [-4.718, 2.55, -4.994], [-4.718, 0.584, -4.994], [-1.573, 2.55, -4.994], [-1.573, 0.584, -4.994], [-4.718, 0.012, -3.178], [-4.718, 3.217, -3.178], [-1.573, 0.012, -3.178], [-1.573, 3.217, -3.178], [-7.864, 0.012, -3.178], [-7.864, 3.217, -3.178], [-6.291, 2.55, -2.27], [-6.291, 0.584, -2.27], [-3.145, 2.55, -2.27], [-3.145, 0.584, -2.27], [-9.436, 2.55, -2.27], [-9.436, 0.584, -2.27], [-3.145, 0.012, -0.454], [-3.145, 3.217, -0.454], [-9.436, 0.012, -0.454], [-9.436, 3.217, -0.454], [-6.291, 0.012, -0.454], [-6.291, 3.217, -0.454], [-4.718, 2.55, 0.454], [-4.718, 0.584, 0.454], [-1.573, 2.55, 0.454], [-1.573, 0.584, 0.454], [-7.864, 2.55, 0.454], [-7.864, 0.584, 0.454], [-1.573, 0.012, 2.27], [-1.573, 3.217, 2.27], [-7.864, 0.012, 2.27], [-7.864, 3.217, 2.27], [-4.718, 0.012, 2.27], [-4.718, 3.217, 2.27], [-3.145, 2.55, 3.178], [-3.145, 0.584, 3.178], [-9.436, 2.55, 3.178], [-9.436, 0.584, 3.178], [-6.291, 2.55, 3.178], [-6.291, 0.584, 3.178], [-9.436, 0.012, 4.994], [-9.436, 3.217, 4.994], [-6.291, 0.012, 4.994], [-6.291, 3.217, 4.994], [-3.145, 0.012, 4.994], [-3.145, 3.217, 4.994], [-1.577, 2.551, 5.901], [-1.58, 0.589, 5.898], [-7.862, 2.55, 5.898], [-7.857, 0.588, 5.888], [-4.716, 2.553, 5.918], [-4.72, 0.587, 5.906], [-7.844, 5.104, 7.693], [-1.614, 5.116, 7.72], [-4.709, 5.113, 7.731], [-1.587, 3.22, 7.708], [-7.858, 3.21, 7.716], [-4.715, 3.218, 7.737], [-9.426, 0.6, 8.542], [-9.458, 2.557, 8.586], [-6.288, 0.585, 8.635], [-3.174, 0.596, 8.658], [-6.274, 2.546, 8.644], [-3.145, 2.555, 8.691], [-9.458, 5.111, 10.303], [-6.262, 5.075, 10.437], [-3.035, 3.254, 10.443], [-6.356, 3.212, 10.457], [-9.444, 3.234, 10.454], [-3.166, 5.117, 10.54], [-1.526, 0.621, 11.216], [-1.574, 2.539, 11.412], [-7.888, 2.449, 11.133], [-7.91, 0.559, 11.364], [-4.795, 0.345, 11.612], [-4.609, 2.766, 11.89], [-0.315, 0.216, 13.047], [-6.503, 0.298, 13.254], [-8.108, 2.814, 14.888], [-1.573, 2.787, 14.349], [-3.357, 0.234, 14.984], [-9.254, 0.257, 16.571], [-5.606, 2.786, 16.938], [-2.08, 2.788, 17.551], [-8.456, 2.799, 18.419], [-3.772, 0.234, 18.22], [-6.704, 0.246, 19.357], [-1.138, 0.228, 20.243], [-4.301, 2.78, 20.711], [-8.08, 2.794, 21.534], [-1.647, 2.765, 22.702], [-6.287, 0.289, 22.465], [-3.259, 0.257, 23.749], [-9.224, 0.193, 23.831], [-5.475, 2.874, 24.241]]}}, {"contact_face": "(101)", "contact_strains_percent": [2.5, -5.1], "area_angstrom2": 64.1, "formula": "Al35Ca24Ga35In12N72", "electron_barrier_eV": 2.35, "hole_barrier_eV": 1.83, "interface_energy_J_per_m2": 0.68, "rough_electron_barrier_at_the_opposite_face_eV": 1.61, "k_mesh": [6, 2, 1], "largest_force_eV_per_angstrom": 0.076, "relaxation_settled": true, "thickest_mixed_layer_angstrom": 0.0, "contact_atoms": 36, "contact_atoms_over_3.6_angstrom_from_the_semiconductors": 24, "structure_from_the_learned_potential": {"lattice_angstrom": [[0.0, 5.098, 0.0], [-12.582, 0.0, 0.0], [1.607, -0.105, 42.317]], "species": ["Ca", "In", "In", "In", "Ca", "Ca", "Ca", "Ca", "N", "N", "N", "Al", "N", "Al", "Al", "Ga", "Ga", "N", "N", "Ga", "N", "N", "Ga", "N", "N", "Al", "Al", "N", "Al", "N", "Al", "N", "Ga", "N", "N", "N", "Ga", "Ga", "Ga", "Al", "N", "Al", "N", "Al", "N", "Al", "N", "Ga", "N", "Ga", "N", "Ga", "N", "Ga", "N", "Al", "N", "Al", "N", "Al", "N", "Al", "N", "Ga", "N", "Ga", "N", "Ga", "N", "Ga", "N", "Al", "N", "Al", "N", "Al", "N", "Al", "N", "Ga", "N", "Ga", "N", "Ga", "N", "Ga", "N", "Al", "N", "Al", "N", "Al", "N", "Al", "N", "Ga", "N", "Ga", "N", "Ga", "N", "Ga", "N", "Al", "N", "Al", "N", "Al", "N", "Al", "N", "Ga", "N", "Ga", "N", "Ga", "N", "Ga", "N", "Al", "Al", "Al", "Al", "N", "N", "N", "N", "N", "Ga", "N", "Ga", "N", "Ga", "N", "Ga", "Al", "Al", "N", "N", "Al", "N", "N", "Al", "Ga", "N", "Ga", "N", "N", "Ga", "N", "Ca", "Ca", "Ca", "Ca", "In", "In", "In", "Ca", "Ca", "Ca", "In", "In", "Ca", "Ca", "Ca", "Ca", "In", "Ca", "Ca", "In", "Ca", "Ca", "Ca", "In", "In", "Ca", "Ca", "Ca"], "cartesian_positions_angstrom": [[-7.262, 0.302, -17.789], [-1.246, 2.813, -17.211], [-6.485, 0.284, -14.561], [-9.694, 0.277, -14.488], [-4.66, 2.811, -13.354], [-11.332, 2.814, -13.231], [-8.012, 2.806, -13.267], [-3.06, 0.179, -11.816], [-3.197, 2.847, -11.644], [-6.341, 3.153, -11.522], [-9.463, 3.15, -11.426], [-9.457, 5.027, -11.337], [-12.522, 3.217, -11.363], [-6.342, 4.997, -11.238], [-12.501, 4.978, -10.968], [-1.606, 2.557, -10.57], [-4.727, 2.502, -10.482], [-7.915, 0.558, -10.473], [-4.879, 0.576, -10.426], [-7.87, 2.52, -10.436], [-1.408, 0.64, -10.375], [-10.93, 0.588, -10.381], [-10.974, 2.542, -10.37], [-1.586, 3.216, -8.697], [-4.726, 3.2, -8.68], [-4.731, 5.097, -8.652], [-1.582, 5.114, -8.613], [-7.859, 3.198, -8.65], [-7.862, 5.094, -8.602], [-11.001, 3.214, -8.592], [-10.982, 5.103, -8.528], [-3.16, 0.584, -7.733], [-3.146, 2.552, -7.75], [-6.3, 0.572, -7.715], [-12.577, 0.582, -7.699], [-9.413, 0.586, -7.694], [-0.037, 2.548, -7.728], [-6.273, 2.533, -7.723], [-9.421, 2.545, -7.69], [-6.29, 0.005, -5.893], [-6.292, 3.208, -5.917], [-3.148, 0.01, -5.905], [-3.146, 3.21, -5.928], [-12.585, 0.007, -5.883], [-12.585, 3.212, -5.914], [-9.43, 0.009, -5.871], [-9.434, 3.217, -5.898], [-7.864, 2.55, -4.994], [-7.864, 0.584, -4.994], [-4.718, 2.55, -4.994], [-4.718, 0.584, -4.994], [-1.573, 2.55, -4.994], [-1.573, 0.584, -4.994], [-11.009, 2.55, -4.994], [-11.009, 0.584, -4.994], [-4.718, 0.012, -3.178], [-4.718, 3.217, -3.178], [-1.573, 0.012, -3.178], [-1.573, 3.217, -3.178], [-11.009, 0.012, -3.178], [-11.009, 3.217, -3.178], [-7.864, 0.012, -3.178], [-7.864, 3.217, -3.178], [-6.291, 2.55, -2.27], [-6.291, 0.584, -2.27], [-3.145, 2.55, -2.27], [-3.145, 0.584, -2.27], [-12.582, 2.55, -2.27], [-12.582, 0.584, -2.27], [-9.436, 2.55, -2.27], [-9.436, 0.584, -2.27], [-3.145, 0.012, -0.454], [-3.145, 3.217, -0.454], [-12.582, 0.012, -0.454], [-12.582, 3.217, -0.454], [-9.436, 0.012, -0.454], [-9.436, 3.217, -0.454], [-6.291, 0.012, -0.454], [-6.291, 3.217, -0.454], [-4.718, 2.55, 0.454], [-4.718, 0.584, 0.454], [-1.573, 2.55, 0.454], [-1.573, 0.584, 0.454], [-11.009, 2.55, 0.454], [-11.009, 0.584, 0.454], [-7.864, 2.55, 0.454], [-7.864, 0.584, 0.454], [-1.573, 0.012, 2.27], [-1.573, 3.217, 2.27], [-11.009, 0.012, 2.27], [-11.009, 3.217, 2.27], [-7.864, 0.012, 2.27], [-7.864, 3.217, 2.27], [-4.718, 0.012, 2.27], [-4.718, 3.217, 2.27], [-3.145, 2.55, 3.178], [-3.145, 0.584, 3.178], [-12.582, 2.55, 3.178], [-12.582, 0.584, 3.178], [-9.436, 2.55, 3.178], [-9.436, 0.584, 3.178], [-6.291, 2.55, 3.178], [-6.291, 0.584, 3.178], [-12.582, 0.012, 4.994], [-12.582, 3.217, 4.994], [-9.436, 0.012, 4.994], [-9.436, 3.217, 4.994], [-6.291, 0.012, 4.994], [-6.291, 3.217, 4.994], [-3.145, 0.012, 4.994], [-3.145, 3.217, 4.994], [-1.58, 2.551, 5.882], [-1.574, 0.59, 5.892], [-11.005, 2.551, 5.895], [-11.006, 0.588, 5.905], [-7.859, 2.554, 5.908], [-7.863, 0.589, 5.908], [-4.719, 2.55, 5.906], [-4.721, 0.585, 5.898], [-1.584, 5.115, 7.694], [-4.733, 5.102, 7.705], [-10.986, 5.117, 7.725], [-7.855, 5.12, 7.727], [-1.6, 3.221, 7.703], [-11.007, 3.218, 7.714], [-4.715, 3.207, 7.728], [-7.846, 3.222, 7.736], [-0.007, 0.594, 8.586], [-0.031, 2.551, 8.555], [-3.163, 0.582, 8.6], [-3.147, 2.545, 8.639], [-6.283, 0.581, 8.636], [-9.411, 2.562, 8.627], [-9.414, 0.602, 8.648], [-6.285, 2.545, 8.676], [-0.054, 5.121, 10.398], [-3.161, 5.099, 10.391], [-9.538, 3.262, 10.431], [-0.072, 3.237, 10.403], [-6.285, 5.076, 10.442], [-6.195, 3.207, 10.469], [-3.109, 3.207, 10.51], [-9.37, 5.129, 10.5], [-11.077, 2.462, 10.996], [-11.039, 0.622, 11.26], [-4.693, 2.48, 11.308], [-1.606, 0.586, 11.259], [-4.681, 0.547, 11.428], [-1.539, 2.512, 11.448], [-7.8, 0.364, 11.517], [-7.945, 2.742, 11.893], [-2.716, 0.234, 13.24], [-11.359, 0.227, 13.438], [-6.314, 0.273, 13.298], [-0.862, 2.807, 14.235], [-4.565, 2.822, 14.415], [-8.947, 0.214, 15.856], [-10.722, 2.767, 16.362], [-0.562, 0.238, 16.541], [-7.039, 2.767, 16.453], [-4.671, 0.266, 16.557], [-0.3, 2.736, 18.828], [-2.676, 2.804, 16.787], [-10.666, 0.184, 19.142], [-4.458, 2.693, 19.474], [-7.098, 0.19, 19.169], [-8.881, 2.743, 20.05], [-1.688, 0.173, 20.257], [-11.65, 2.71, 21.79], [-4.64, 0.171, 21.53], [-6.598, 2.728, 22.196], [-9.362, 0.138, 23.004], [-2.784, 2.722, 23.09], [-0.213, 0.165, 23.376], [-4.507, 2.74, 25.986], [-2.144, 0.159, 25.958], [4.45, 2.729, 25.746], [1.562, 0.16, 26.517]]}, "structure_relaxed_in_r2scan": {"lattice_angstrom": [[0.0, 5.098, 0.0], [-12.582, 0.0, 0.0], [1.529, -0.111, 42.33]], "species": ["Ca", "In", "In", "In", "Ca", "Ca", "Ca", "Ca", "N", "N", "N", "Al", "N", "Al", "Al", "Ga", "Ga", "N", "N", "Ga", "N", "N", "Ga", "N", "N", "Al", "Al", "N", "Al", "N", "Al", "N", "Ga", "N", "N", "N", "Ga", "Ga", "Ga", "Al", "N", "Al", "N", "Al", "N", "Al", "N", "Ga", "N", "Ga", "N", "Ga", "N", "Ga", "N", "Al", "N", "Al", "N", "Al", "N", "Al", "N", "Ga", "N", "Ga", "N", "Ga", "N", "Ga", "N", "Al", "N", "Al", "N", "Al", "N", "Al", "N", "Ga", "N", "Ga", "N", "Ga", "N", "Ga", "N", "Al", "N", "Al", "N", "Al", "N", "Al", "N", "Ga", "N", "Ga", "N", "Ga", "N", "Ga", "N", "Al", "N", "Al", "N", "Al", "N", "Al", "N", "Ga", "N", "Ga", "N", "Ga", "N", "Ga", "N", "Al", "Al", "Al", "Al", "N", "N", "N", "N", "N", "Ga", "N", "Ga", "N", "Ga", "N", "Ga", "Al", "Al", "N", "N", "Al", "N", "N", "Al", "Ga", "N", "Ga", "N", "N", "Ga", "N", "Ca", "Ca", "Ca", "Ca", "In", "In", "In", "Ca", "Ca", "Ca", "In", "In", "Ca", "Ca", "Ca", "Ca", "In", "Ca", "Ca", "In", "Ca", "Ca", "Ca", "In", "In", "Ca", "Ca", "Ca"], "cartesian_positions_angstrom": [[-7.372, 0.31, -17.511], [-1.336, 2.847, -17.172], [-6.347, 0.309, -14.469], [-9.683, 0.313, -14.463], [-4.642, 2.835, -13.344], [-11.412, 2.848, -13.32], [-8.031, 2.836, -13.311], [-3.091, 0.197, -11.766], [-3.198, 2.855, -11.615], [-6.338, 3.165, -11.521], [-9.454, 3.171, -11.438], [-9.456, 5.045, -11.366], [-12.528, 3.226, -11.381], [-6.337, 5.02, -11.276], [-12.504, 4.992, -10.992], [-1.601, 2.569, -10.562], [-4.742, 2.514, -10.471], [-7.913, 0.564, -10.48], [-4.893, 0.585, -10.397], [-7.869, 2.529, -10.455], [-1.403, 0.648, -10.36], [-10.928, 0.594, -10.386], [-10.97, 2.55, -10.405], [-1.584, 3.225, -8.684], [-4.726, 3.207, -8.66], [-4.737, 5.101, -8.64], [-1.577, 5.119, -8.608], [-7.859, 3.201, -8.651], [-7.86, 5.098, -8.621], [-11.0, 3.215, -8.605], [-10.98, 5.106, -8.545], [-3.158, 0.59, -7.728], [-3.144, 2.555, -7.749], [-6.306, 0.576, -7.706], [-12.569, 0.585, -7.692], [-9.411, 0.586, -7.697], [-0.029, 2.55, -7.735], [-6.279, 2.535, -7.725], [-9.422, 2.546, -7.704], [-6.292, 0.006, -5.896], [-6.292, 3.208, -5.913], [-3.148, 0.011, -5.907], [-3.146, 3.21, -5.921], [-12.584, 0.007, -5.886], [-12.584, 3.21, -5.913], [-9.43, 0.009, -5.88], [-9.433, 3.214, -5.903], [-7.864, 2.55, -4.994], [-7.864, 0.584, -4.994], [-4.718, 2.55, -4.994], [-4.718, 0.584, -4.994], [-1.573, 2.55, -4.994], [-1.573, 0.584, -4.994], [-11.009, 2.55, -4.994], [-11.009, 0.584, -4.994], [-4.718, 0.012, -3.178], [-4.718, 3.217, -3.178], [-1.573, 0.012, -3.178], [-1.573, 3.217, -3.178], [-11.009, 0.012, -3.178], [-11.009, 3.217, -3.178], [-7.864, 0.012, -3.178], [-7.864, 3.217, -3.178], [-6.291, 2.55, -2.27], [-6.291, 0.584, -2.27], [-3.145, 2.55, -2.27], [-3.145, 0.584, -2.27], [-12.582, 2.55, -2.27], [-12.582, 0.584, -2.27], [-9.436, 2.55, -2.27], [-9.436, 0.584, -2.27], [-3.145, 0.012, -0.454], [-3.145, 3.217, -0.454], [-12.582, 0.012, -0.454], [-12.582, 3.217, -0.454], [-9.436, 0.012, -0.454], [-9.436, 3.217, -0.454], [-6.291, 0.012, -0.454], [-6.291, 3.217, -0.454], [-4.718, 2.55, 0.454], [-4.718, 0.584, 0.454], [-1.573, 2.55, 0.454], [-1.573, 0.584, 0.454], [-11.009, 2.55, 0.454], [-11.009, 0.584, 0.454], [-7.864, 2.55, 0.454], [-7.864, 0.584, 0.454], [-1.573, 0.012, 2.27], [-1.573, 3.217, 2.27], [-11.009, 0.012, 2.27], [-11.009, 3.217, 2.27], [-7.864, 0.012, 2.27], [-7.864, 3.217, 2.27], [-4.718, 0.012, 2.27], [-4.718, 3.217, 2.27], [-3.145, 2.55, 3.178], [-3.145, 0.584, 3.178], [-12.582, 2.55, 3.178], [-12.582, 0.584, 3.178], [-9.436, 2.55, 3.178], [-9.436, 0.584, 3.178], [-6.291, 2.55, 3.178], [-6.291, 0.584, 3.178], [-12.582, 0.012, 4.994], [-12.582, 3.217, 4.994], [-9.436, 0.012, 4.994], [-9.436, 3.217, 4.994], [-6.291, 0.012, 4.994], [-6.291, 3.217, 4.994], [-3.145, 0.012, 4.994], [-3.145, 3.217, 4.994], [-1.58, 2.551, 5.892], [-1.576, 0.591, 5.889], [-11.007, 2.549, 5.898], [-11.007, 0.588, 5.897], [-7.862, 2.553, 5.912], [-7.863, 0.59, 5.901], [-4.718, 2.549, 5.908], [-4.72, 0.586, 5.892], [-1.589, 5.115, 7.699], [-4.736, 5.101, 7.704], [-10.998, 5.115, 7.722], [-7.863, 5.119, 7.725], [-1.606, 3.221, 7.71], [-11.018, 3.218, 7.706], [-4.714, 3.208, 7.722], [-7.857, 3.223, 7.732], [-0.014, 0.595, 8.581], [-0.031, 2.551, 8.569], [-3.169, 0.586, 8.599], [-3.155, 2.547, 8.654], [-6.289, 0.587, 8.62], [-9.43, 2.559, 8.626], [-9.424, 0.604, 8.63], [-6.29, 2.545, 8.66], [-0.067, 5.126, 10.4], [-3.173, 5.103, 10.396], [-9.566, 3.271, 10.414], [-0.083, 3.241, 10.402], [-6.288, 5.08, 10.428], [-6.191, 3.215, 10.44], [-3.124, 3.211, 10.527], [-9.396, 5.134, 10.483], [-11.091, 2.474, 11.048], [-11.051, 0.621, 11.255], [-4.713, 2.475, 11.316], [-1.615, 0.592, 11.269], [-4.699, 0.547, 11.432], [-1.541, 2.52, 11.458], [-7.818, 0.369, 11.473], [-7.938, 2.756, 11.829], [-2.758, 0.222, 13.241], [-11.384, 0.208, 13.426], [-6.429, 0.282, 13.292], [-0.859, 2.8, 14.236], [-4.782, 2.827, 14.336], [-8.911, 0.219, 15.877], [-10.824, 2.766, 16.257], [-0.685, 0.23, 16.598], [-7.105, 2.772, 16.66], [-4.882, 0.251, 16.416], [-0.413, 2.758, 18.799], [-2.851, 2.788, 16.635], [-10.482, 0.21, 18.971], [-4.041, 2.737, 19.729], [-6.785, 0.21, 19.375], [-8.635, 2.759, 20.084], [-1.487, 0.203, 20.37], [-11.525, 2.751, 21.719], [-4.388, 0.198, 21.844], [-6.309, 2.75, 22.362], [-9.065, 0.202, 22.512], [-2.662, 2.746, 23.173], [-0.012, 0.198, 23.389], [-4.537, 2.748, 26.016], [-2.172, 0.191, 25.89], [4.308, 2.745, 25.701], [1.745, 0.183, 26.224]]}}], "notes_on_the_results": {"notes": ["in 1 of its 2 cells the two crystals have mixed, so the interface isn't abrupt: the barrier there is that of the mixed layer found, and not of the contact's own crystal and face, and the interface energy includes the heat of that reaction, as far as this thin cell and short search let it go", "the search could add or remove atoms at the chemical potentials given, as if from a reservoir, and the interface energy includes what that gained; had the two crystals been their only source, with pure elements left over or the alloy's proportions shifted, the same cells would give 0.74 J/m², or less if those elements reacted in turn"]}, "run_times": ["structure search with the learned potential PET-MAD, 2 runs (133 to 178 atoms): 632 to 803 s each on 16 vCPUs (AMD EPYC).", "r²SCAN relaxation in our DFT code, 2 runs (133 to 178 atoms): 401 to 564 s each on 16 vCPUs (AMD EPYC, Intel Xeon).", "r²SCAN single point in our DFT code (133 atoms): 590 s on 16 vCPUs (AMD EPYC).", "r²SCAN single point in our DFT code (178 atoms): 240 s on 16 vCPUs (AMD EPYC)."]}